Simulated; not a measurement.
{"formula": "Y4MgRh2Cu", "space_group": "P4/mmm", "property": "electric field gradients and quadrupole couplings", "method": {"name": "r²SCAN", "program": "dft", "known_error": "In our tests on 74 crystals, 83 quadrupole couplings of various elements lay typically 10% from the measured ones, and within 25% four times in five, though small ones can be far off."}, "caution": "Some of these results are doubtful; see the notes after them.", "structure": {"cell": {"a": 4.94, "c": 7.05}, "sites": [["Y", "4i", 0, 0.5, 0.2612], ["Mg", "1a", 0, 0, 0], ["Rh", "1b", 0, 0, 0.5], ["Rh", "1c", 0.5, 0.5, 0], ["Cu", "1d", 0.5, 0.5, 0.5]], "relaxed_in": "r²SCAN", "starting_structure": "a calculated one from the Open Quantum Materials Database"}, "values": {"sites": null}, "ground_state": {"method": "r²SCAN", "program": "dft", "energy_above_hull_meV_per_atom": 88, "magnetic_order": "none"}, "notes_on_the_results": {"notes": ["The gradients are for atoms at rest. Vzz is the tensor's principal value of largest size, in 10²¹ V/m², and η its asymmetry. C_Q is the size of eQVzz/h, for ⁶³Cu, which has spin 3/2 and Q = −220 mb (Stone, IAEA, INDC(NDS)-0833, 2021). A site's number counts its element's sites in the structure's order. None is given as a value, since a gradient at Cu didn't settle.", "The gradient at Cu didn't settle, since its Vzz of about 0.00 changes by 0.10 on a coarser mesh of k-points.", "Vzz at other sites: Y −0.71, Mg −0.03, Rh1 −3.36, Rh2 +2.76.", "At another element's site that isn't called unsure, a coarser mesh of k-points may change the gradient by up to a quarter, or by 0.04 × 10²¹ V/m² where it is small."]}, "run_times": {"this_property": ["r²SCAN single point with electric field gradients (8 atoms, 2,304 k-points): 11 s on 16 vCPUs (AMD EPYC).", "r²SCAN single point with electric field gradients (8 atoms, 1,134 k-points): 15 s on 4 vCPUs (AMD EPYC).", "Together these used 3.9 vCPU-minutes."]}}